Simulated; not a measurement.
{"formula": "ZrZn2", "space_group": "P6/mmm", "property": "optical response and colour of a metal", "method": {"name": "r²SCAN", "program": "dft", "known_error": "In our tests on 21 metals, its reflectance near 633 nm missed the measured one by 4 percentage points in the median, but by 19 to 28 in copper, TiN and AuAl₂, and in an earlier test by 38 in VN."}, "notes": ["The spectrum is that of independent particles, without local fields or spin–orbit coupling. The free electrons' damping isn't calculated, but taken as 0.1 eV. The transitions between bands are smeared by 0.1 eV, and their lifetimes, which would smooth peaks and dips, are left out.", "A reflectance is a flat surface's at normal incidence, and the colour is that of its mirror reflection in daylight. They and ε are means over polarisations. The film is free-standing and has that mean ε, and the sunlight is AM1.5G. The sphere is far smaller than the wavelength, and a value for a range is a mean over photon energy.", "The lowest plasmon is taken as the first energy at which ε₁ rises through zero with an ε₂ under 2, or under 5 if that zero is sharp. The strongest peak of energy loss can lie far higher. Over 8 eV ε₁ often grazes zero, so the plasmon can be many eV wide, and another zero could have counted. Its energy hasn't been tested against measurement."], "structure": {"cell": {"a": 4.276, "c": 3.225}, "sites": [["Zr", "1a", 0, 0, 0], ["Zn", "2d", "1/3", "2/3", 0.5]], "relaxed_in": "r²SCAN", "starting_structure": "a calculated one from the Alexandria database"}, "values": {"unscreened_plasma_energy_of_free_electrons_eV": 4.47, "least_unscreened_plasma_energy_over_polarisations_eV": 4.26, "polarisation_of_plasmon_and_onset": "along c", "lowest_plasmon_eV": 15.29, "interband_onset_eV": null, "reflectance_percent": {"450 nm": 43, "550 nm": 46, "633 nm": 49, "650 nm": 49}, "permittivity_at_633_nm": {"ε1": 0.08, "ε2": 14}, "interband_ε2": {"0.5 eV": 15, "0.75 eV": 17, "1 eV": 22, "1.25 eV": 20, "1.5 eV": 22, "2 eV": 14, "3 eV": 9.7, "5 eV": 12}, "colour_CIELAB": {"L*": 74, "a*": 0, "b*": 5, "C*": 5}, "sunlight_absorbed_by_an_opaque_piece_percent": 49, "daylight_through_a_10_nm_film_percent": 32, "width_of_hyperbolic_range_eV": 0.0, "absorption_of_a_small_sphere_in_water_um2_per_um3": {"400 to 700 nm": 18, "700 to 1350 nm": 6.5}, "mean_interband_ε2_from_800_to_2500_nm": 19}, "ground_state": {"method": "r²SCAN", "program": "dft", "energy_above_hull_meV_per_atom": 23, "magnetic_order": "none"}, "notes_on_the_results": {"notes": ["The free electrons' plasma energy is 4.47 eV (4.3 across c and 4.9 along c). The plasmon is given for light polarised along c, where the crystal conducts best. That polarisation's ε₁ first rises through zero at 0.97 eV, but with an ε₂ of 24 that is too damped to count as a plasmon. The lowest zero that is sharp, or has little loss, is the plasmon at 15.29 eV.", "Up to 8 eV, the mean ε₂ of the transitions between bands has local peaks of 23 at 1.4 eV, 16 at 4.5 eV and 14 at 6.0 eV. For light polarised along c, the ε₂ of the transitions between bands is already over 1 at 0.3 eV, the lowest energy that is looked at, so no onset is given. A clear window, in which it stays under 1 just above the plasmon, is looked for only where the plasmon lies under 5 eV.", "At 633 nm, by axis, ε is 4.2 + 13i across c and −8.1 + 18i along c. Depending on the polarisation, it reflects 42% across c and 62% along c, a contrast of 20 points.", "Between 0.5 and 5 eV, a small sphere of it in water absorbs with its most prominent peak at 3.12 eV, where its cross-section for each volume is 26 μm² per μm³ and ε is 0.24 + 7.5i for the polarisation that absorbs most. By 5 eV that cross-section has risen further, to 44. The sphere's plasmon needs ε₁ near −3.5 and a small ε₂.", "From 1.52 eV to 3.09 eV, ε₁ is negative for one polarisation and positive for another, and that is the widest of several such stretches. But to count as hyperbolic it has to be larger in size than ε₂ in both, and no such range is 0.05 eV wide. Within that stretch it comes nearest at 2.08 eV, where ε is 5.0 + 13i across c and −6.3 + 14i along c.", "The remaining notes are on the crystal's structure and ground state.", "The crystal lies 23 meV per atom above another structure of this formula, a measured one (COD 1540924) in space group Fd-3m."]}, "run_times": {"this_property": ["r²SCAN single point with independent-particle optics (3 atoms, 1,400 k-points, 40 bands, k·p interpolation between the k-points): 21 s on 4 vCPUs (AMD EPYC)."]}}